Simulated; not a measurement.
{"formula": "Pd4GaBi", "space_group": "Pmna", "property": "band gap", "method": {"name": "HSE06, without phonons or spin–orbit coupling, but for the values that name the coupling", "program": "dft", "known_error": "In our tests HSE06 closed several narrow gaps, of up to 0.3 eV, and an optical one of 0.75 eV. A zero can also be false where the real crystal has a lower symmetry."}, "values": {"band_gap_eV": 0.0, "band_gap_with_spin_orbit_eV": 0.0}, "structure": {"cell": {"a": 4.636, "b": 8.199, "c": 5.45}, "sites": [["Pd", "4h", 0, 0.1536, 0.3985], ["Pd", "4h", 0, 0.3015, 0.9152], ["Ga", "2a", 0, 0, 0], ["Bi", "2c", 0.5, 0.5, 0]], "relaxed_in": "r²SCAN", "starting_structure": "a calculated one from the Alexandria database"}, "ground_state": {"method": "r²SCAN", "program": "dft", "energy_above_hull_meV_per_atom": 96, "band_gap_eV": 0.0, "band_gap_with_spin_orbit_eV": 0.0, "magnetic_order": "none"}, "notes_on_the_results": {"notes": ["When HSE06 is made self-consistent with spin–orbit coupling, there is still no gap."]}, "run_times": {"this_property": ["HSE06 single point with band energies (12 atoms, 90 k-points, bands at 12 k-points): 26 s on 16 vCPUs (AMD EPYC).", "r²SCAN+SOC single point with band energies (12 atoms, 120 k-points, with a search for the band edges over many further k-points): 58 s on 16 vCPUs (Intel Xeon).", "HSE06+SOC single point with band energies (12 atoms, 90 k-points, bands at 2 k-points): 5.7 min on 32 vCPUs (Intel Xeon).", "Together these used 3.4 vCPU-hours."]}}